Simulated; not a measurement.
{"series": "Permittivity and gap: perovskite KTaO₃, as a (hkl) film at 0% biaxial strain", "what_changes": "the film's plane", "about": "These values are gathered from the members' own records, and the series may have further members that aren't given here. A pair of members is compared in the methods that have both. The methods disagree on it if two put it in opposite orders, each by more than any stated margin, and it's otherwise too close to tell if one is within that margin. Signs are counted likewise. A percentage is null where the mean size is within the margin. Agreement between methods doesn't show that they're right.", "quantities": [{"quantity": "1000 over the static permittivity normal to the film", "methods_and_checks": ["DFT in VASP at 0 K, in small ordered cells, from structures that the learned potential PET-MAD proposed. Each functional has its own relaxations. A ferroelectric cell's permittivity is that of one frozen domain. So a dopant or strain that makes it more polar can lower it here, and yet raise it at room temperature, by bringing the Curie point nearer. No such permittivity has a check against measurements. Of the checks against measurements that bear on such cells, r²SCAN+rVV10 passed 2 and missed 3, as the members' records say. "]}, {"quantity": "1000 over the mean static permittivity", "methods_and_checks": ["DFT in VASP at 0 K, in small ordered cells, from structures that the learned potential PET-MAD proposed. Each functional has its own relaxations. A ferroelectric cell's permittivity is that of one frozen domain. So a dopant or strain that makes it more polar can lower it here, and yet raise it at room temperature, by bringing the Curie point nearer. No such permittivity has a check against measurements. Of the checks against measurements that bear on such cells, r²SCAN+rVV10 passed 2 and missed 3, as the members' records say. "], "members": [{"PBEsol": 3.0}]}, {"quantity": "the permittivity between fields of ±1 MV/cm normal to the film", "methods_and_checks": ["DFT in VASP at 0 K, in small ordered cells, from structures that the learned potential PET-MAD proposed. Each functional has its own relaxations. Of the checks against measurements that bear on such cells, r²SCAN+rVV10 passed none and missed 1, as the members' records say."]}, {"quantity": "the gap, in eV", "methods_and_checks": ["DFT in VASP at 0 K, in small ordered cells, from structures that the learned potential PET-MAD proposed. Each functional has its own relaxations, but for the hybrids and any G₀W₀, which are on the r²SCAN+rVV10 structures. Of the checks against measurements that bear on such cells, HSE06 passed 1 and missed none, as the members' records say."], "members": [{"r²SCAN+rVV10": 2.62, "PBEsol": 2.12, "LDA": 2.1, "HSE06": 3.58, "dielectric-dependent hybrid": 3.76}, {"r²SCAN+rVV10": 2.62, "PBEsol": 2.12, "LDA": 2.1, "HSE06": 3.58, "dielectric-dependent hybrid": 3.76, "G₀W₀": 3.8}, {"r²SCAN+rVV10": 2.62, "PBEsol": 2.12, "LDA": 2.1, "HSE06": 3.58, "dielectric-dependent hybrid": 3.76}]}]}